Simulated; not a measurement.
{"formula": "InO2H", "space_group": "Pnnm", "property": "orbital make-up of the electronic states", "method": {"name": "r²SCAN, with Löwdin's projections of the states", "program": "our DFT code", "known_error": "In our tests on 61 crystals, our DFT code and VASP agreed within 0.05 eV on a centre and 1 point on a share nine times in ten, but another choice of orbitals often changes a share by 10 to 60% of itself, and typically moves a centre by 0.1 eV, or by 0.3 for an early metal's d and 0.7 for a metal's p."}, "notes": ["Our DFT code projects the states on free atoms' orbitals, made orthogonal by Löwdin's method, and our own script averages over energy, so counts and shares are approximate.", "A shell's centre is the mean energy of the middle 80% of its filled states, over all its element's atoms, and its marks are the means around their 10% and 90% points. Its count includes its share of the bonds, so a formally empty shell has one too.", "What a shell has below the lowest energy that is counted, as in the 2s bands of N, O and F, is left out, so its count can be short.", "Energies are from the valence-band top, and states are counted down to −12 eV, or −17 for In 5s. A shell may have gaps between its marks, so its centre is a mean and needn't be a level. Weight in a distant band can pull a mark far out, and the centre too.", "The shares of the highest filled and the lowest empty state are means over any states that are degenerate with them. Those within 0.3 eV can differ, since a flatter band nearby can outweigh that state.", "The rest of the states lies in shells that aren't named, such as most elements' outer s, or in no orbital, as between the atoms.", "These states are calculated without spin–orbit coupling, which would split In 5p.", "The remaining notes are on the crystal's structure and ground state.", "A measured crystal that otherwise matches it is reported with a distortion to a lower symmetry, which the calculated one lacks.", "A real form can lie above another if it is made at high pressure or temperature. DFT can also misrank two forms, as r²SCAN puts rutile above anatase, and hcp Co above bcc.", "The gap in r²SCAN is typically 20 to 30% too narrow, by our tests."], "structure": {"cell": {"a": 4.519, "b": 5.272, "c": 3.286}, "sites": [["In", "2a", 0, 0, 0], ["O", "4g", 0.2203, 0.3692, 0], ["H", "2c", 0, 0.5, 0]], "relaxed_in": "r²SCAN", "starting_structure": "a calculated one from the Materials Project"}, "values": {"filled_shells": {"In 5s": {"electrons_per_atom": 0.6, "centre_eV": -4.49, "lower_mark_eV": -5.7, "upper_mark_eV": -2.8}, "In 5p": {"electrons_per_atom": 0.7, "centre_eV": -2.75, "lower_mark_eV": -5.4, "upper_mark_eV": -1.1}, "O 2p": {"electrons_per_atom": 4.9, "centre_eV": -2.08, "lower_mark_eV": -5.3, "upper_mark_eV": -0.2}, "H 1s": {"electrons_per_atom": 0.4, "centre_eV": -5.35, "lower_mark_eV": -6.4, "upper_mark_eV": -3.8}}, "shares_within_0.3_eV_of_the_valence_band_top_percent": {"O 2p": 96, "the rest": 4}, "shares_within_0.3_eV_of_the_conduction_band_bottom_percent": {"In 5s": 56, "O 2p": 7, "H 1s": 6, "In 5p": 2, "the rest": 29}, "shares_of_the_highest_filled_state_percent": {"O 2p": 95, "the rest": 5}, "shares_of_the_lowest_empty_state_percent": {"In 5s": 60, "H 1s": 7, "O 2p": 3, "the rest": 31}}, "ground_state": {"method": "r²SCAN", "program": "our DFT code", "energy_above_hull_meV_per_atom": 17, "magnetic_order": "none"}, "notes_on_the_results": {"notes": ["The remaining notes are on the crystal's structure and ground state.", "The crystal lies 17 meV per atom above another structure of this formula, a measured one (COD 1527723) in space group Pmn2_1."]}, "run_times": {"this_property": ["Our DFT code, r²SCAN single point with density of states (8 atoms, 240 k-points, 2,244-point k-mesh for the density of states): 9 s on 16 vCPUs (AMD EPYC)."]}}